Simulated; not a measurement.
{"formula": "YAg2Zn2", "space_group": "C2/m", "property": "Bader charges", "method": {"name": "r²SCAN, with Bader's analysis of the density", "program": "our DFT code", "known_error": "In our tests on over 100 crystals, our DFT code's and VASP's mean charges of an element differed by 0.01 e in the median, and by about 0.3 e at most, in perchlorates, where our DFT code's match a calculation with all the electrons."}, "notes": ["A Bader charge is not an oxidation state: in a salt it's usually smaller, and in an alloy it also counts how the atoms share the space.", "Our own script averages the atoms' charges, and gives any maximum of the density on a bond between two like atoms of a non-metal or metalloid to those atoms.", "Electrons between the atoms, as in an electride, count as an atom's unless the density has a maximum there."], "values": {"mean_charges_e": {"Y": 1.67, "Ag": -0.66, "Zn": -0.18}, "mean_basin_volumes_Å3": {"Y": 16.0, "Ag": 21.9, "Zn": 16.8}}, "structure": {"cell": {"a": 8.543, "b": 4.795, "c": 4.946, "beta": 112.96}, "sites": [["Y", "2a", 0, 0, 0], ["Ag", "4i", 0.2625, 0, 0.6768], ["Zn", "4i", 0.384, 0, 0.2567]], "relaxed_in": "r²SCAN", "starting_structure": "a calculated one from the Alexandria database"}, "ground_state": {"method": "r²SCAN", "program": "our DFT code", "energy_above_hull_meV_per_atom": 76, "magnetic_order": "none"}, "notes_on_the_results": {"notes": ["The remaining notes are on the crystal's structure and ground state.", "The crystal's relaxation began in space group P-1 with 5 atoms in the primitive cell, and ended within 0.03 Å of the higher symmetry of space group C2/m."]}, "run_times": {"this_property": ["Our DFT code, r²SCAN single point with Bader charges (5 atoms, 900 k-points): 11 s on 16 vCPUs (AMD EPYC)."]}}